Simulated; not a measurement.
{"formula": "TiNb3O6", "space_group": "R-3", "property": "refractive index and optical absorption", "method": {"name": "r²SCAN+U by independent particles, moved to HSE06's gap, without excitons, local fields, phonons or spin–orbit coupling", "program": "dft", "known_error": "In our tests on 54 crystals with direct gaps over 1.2 eV, it missed the refractive index measured below the gap by 3% on average, while Abbe numbers were about a quarter too high, and absorption near the edge was often only half the measured."}, "notes": ["The onsets share the error of HSE06's gap. In our tests on 150 semiconductors to which it gave 1 to 4 eV, HSE06 missed the measured gap by 0.3 eV on average, and was up to about 1 eV too narrow in ionic ones.", "Coordinates of k are in the reciprocal axes of the conventional cell.", "The remaining notes are on the crystal's structure and ground state.", "In our tests on oxides, the gap in r²SCAN with a U missed measured ones by 0.5 eV on average, and was about as often too wide as too narrow."], "values": {"refractive_index_at_long_wavelengths": 3.01, "electronic_permittivity": 9.07, "refractive_index_at_589_nm": 3.51, "refractive_index_at_589_nm_by_polarisation": {"across c": 3.64, "along c": 3.25}, "birefringence_at_long_wavelengths": 0.146, "birefringence_at_589_nm": 0.397, "abbe_number": null, "onset_of_direct_absorption_at_1_per_μm_eV": 1.54, "onset_above_band_gap_eV": 0.17, "onset_of_direct_absorption_at_10_per_μm_eV": 1.95, "direct_absorption_at_589_nm_per_μm": 18, "efficiency_of_an_ideal_solar_cell_0.5_μm_thick_by_direct_absorption_percent": 27.0}, "structure": {"cell": {"a": 7.933, "c": 14.421}, "sites": [["Ti", "6c", 0, 0, 0.2266], ["Nb", "18f", 0.0215, 0.2169, 0.4223], ["O", "18f", 0.0271, 0.2063, 0.6732], ["O", "18f", 0.0768, 0.2377, 0.1666]], "relaxed_in": "r²SCAN+U (U = 1.4 eV on Ti)", "starting_structure": "a calculated one from the Materials Project"}, "ground_state": {"method": "r²SCAN+U", "program": "dft", "energy_above_hull_meV_per_atom": 0, "magnetic_order": "none"}, "notes_on_the_results": {"notes": ["Every transition is moved up by 0.60 eV, which makes the least direct gap 1.54 eV, as in HSE06. The band gap in HSE06 is 1.37 eV, and without phonons nothing is absorbed between the two.", "The transition across r²SCAN+U's least direct gap, at the zone-boundary point k = (0, 0, 1.5), is weak: its Kane energy 2|p|²/m is 0.13 eV, as a mean over polarisations (0.00 across c and 0.40 along c). The first transition at that point whose mean Kane energy is 1 eV or more lies 1.45 eV higher.", "The polarisations' onsets lie close together: their spread, from where one reaches 1 per μm to where all do, is 0.01 eV.", "Up to 9 eV, the mean ε₂, smoothed, has peaks of 7.5 at 2.7 eV, 8.5 at 3.4 eV, 11 at 5.6 eV and 6.5 at 7.5 eV.", "Light of 589 nm lies above the direct gap, so the index there is the real part of a complex one, which we haven't tested and which can change fast with the wavelength. The mean index doesn't rise from 656 nm to 486, where it is 3.71 and 3.31, so it has no Abbe number.", "Sunlight (AM1.5G) offers 34.1 mA/cm² above the band gap of 1.37 eV, of which a film 500 nm thick on a mirror, with no reflection at its front, absorbs 27.5. With only the radiative loss of a perfect absorber with that gap, a film's efficiency would be 27.0%."]}, "run_times": {"this_property": ["HSE06 single point (20 atoms, 4×4×4 k-mesh): 40 s on 16 vCPUs (AMD EPYC).", "r²SCAN+U single point with independent-particle optics, 2 runs (20 atoms, 162 k-points): 10 s (1 k-point for the optics, 66 empty bands) and 2.3 min (98 empty bands) on 16 vCPUs (AMD EPYC).", "Together these used 51 vCPU-minutes."]}}